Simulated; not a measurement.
{"material": "Al0.75Sc0.25N with Hf on 6.25% of the cation sites and compensating vacancies on 2.08% of the cation sites, as a (0001) film at 0% biaxial strain", "series": ["Al0.75Sc0.25N with 3 X on cation sites and 1 cation vacancy, in a cell of 48 formula units, as a film at 0% strain: the element X changes", "Al0.75Sc0.25N with 3 Hf on cation sites and 1 cation vacancy, in a cell of 48 formula units, as a film: the strain changes"], "method": "Plane-wave PAW DFT in our DFT code, with static nuclei, in a neutral periodic cell of 48 formula units, Al32Sc12Hf3N48. Structures were searched with the learned potential PET-MAD, which also proposed the steps, and relaxed on r²SCAN+rVV10's forces at the k-point (¼, ¼, ¼). Values in r²SCAN, PBEsol and LDA are each relaxed again in that functional, on its own lattice, and HSE06's are single points on the r²SCAN+rVV10 structures. Energies, gaps and charges are taken on four k-points that include Γ, after a search for lower electronic states, which also tries spin in the main method, and in the others if the gap is narrow. A gap is between the last filled and the first empty level there, a defect's included. The smooth cutoff is centred at 570 eV, or 510 eV in HSE06. The film is a bulk cell with no surfaces, whose plane is held at this strain from the same composition's stress-free wurtzite phase (positive is tensile). Its height is free. The cations are in one fixed quasi-random arrangement. Coordinations are Hoppe's effective ones, with their weighted bond lengths. The dopants' and vacancies' sites aren't searched again in the reversed state, so it can differ in energy. Uniform reversal is a climbing elastic band on which the columns of atoms along c are held in step. The atoms are otherwise free. A barrier is its top over the starting state. That top wasn't tested for a second unstable direction, so a lower way may lie beside it. The polarisation is half the charge that a reversal moves along c, by Berry phases. Those phases, and the images' and the reversed state's energies, are at (¼, ¼, ¼). The steepest slope is the field along c at which the band's own path would run downhill throughout. Nothing is relaxed in a field, so it only estimates the intrinsic coercive field. Real films switch by nuclei and moving walls, at lower fields. The free path holds no atoms, and its barrier depends on the cell's size. It was searched with PET-MAD, on which its way between the saddles rests. The other methods have only the saddle that is highest in the main one.", "known_errors": ["The checks against measurements give mean differences, for r²SCAN+rVV10 unless another method is named. Our marks were set beforehand. A value's is in brackets, and changes between compositions or stresses have to be within 50% of their size, with 80% going the right way.", "The polarisation, against the remanent one of AlScN, AlBN, AlYN, AlGdN, GaScN and ZnMgO films: 7% off on 15 values (mark 10%); the changes are 37% off; 6 of 6 go the right way. This met our marks.", "The steepest slope of a uniform reversal's energy against its polarisation, in stress-free cells, against alloy films' coercive fields: 4.0 times as large on 9 values (mark 50%). This missed our marks. In clamped AlScN it's 6 times. Films switch by nuclei and moving walls.", "That slope's relative changes, against those of coercive fields: the changes are 39% off; 12 of 14 go the right way. This met our marks.", "Barriers have no measured values. Other dopants weren't checked, nor the effects of vacancies.", "VASP's r²SCAN+rVV10 differs by 1% on 6 barriers (of 228 meV per formula unit on average).", "In undoped crystals, on 24 barriers (of 409 meV per formula unit on average), the differences from the RPA are 3% for r²SCAN+rVV10, 4% for r²SCAN, 8% for PBEsol, 4% for LDA and 2% for HSE06.", "The free path is searched twice, the second time harder, and the lower sound one is kept. ", "Our DFT code warns that the Berry phases' mesh is coarse, but 2×2×4 k-points changed 7 polarisations by 0.2% at most.", "Another quasi-random arrangement of the dopants changed 12 uniform barriers by 4% on average, and 19 meV per formula unit at most."], "starting_state": {"r²SCAN+rVV10": {"a_A": 3.274, "c_A": 4.925, "c_over_a": 1.505, "mean_u": 0.4039, "least_and_most_buckling_of_a_column_A": [0.06, 0.59], "volume_per_cation_site_A3": 22.86, "by_element": {"Al": {"coordination": 4.0, "bond_A": 1.902, "bader_charge_e": 2.5}, "Sc": {"coordination": 4.0, "bond_A": 2.085, "bader_charge_e": 1.89}, "Hf": {"coordination": 4.5, "bond_A": 2.086, "bader_charge_e": 2.36}, "N": {"coordination": 3.7, "bond_A": 1.942, "bader_charge_e": -2.28}}, "mean_stress_in_the_plane_GPa": 0.0}, "gap_eV": {"r²SCAN+rVV10": 2.86, "HSE06": 3.69}}, "uniform_reversal": {"by the layered hexagonal structure": {"motion": "Each buckled layer flattens, and buckles the other way.", "barrier_meV_per_formula_unit": {"r²SCAN+rVV10": 198.6, "r²SCAN": 207.7, "PBEsol": 157.3, "LDA": 153.3, "HSE06": 198.4}, "polarisation_uC_per_cm2": {"r²SCAN+rVV10": 101.8, "r²SCAN": 102.6, "PBEsol": 99.3, "LDA": 99.5}, "steepest_slope_as_a_field_there_and_back_MV_per_cm": {"r²SCAN+rVV10": [20.3, 19.7], "r²SCAN": [20.9, 20.3], "PBEsol": [16.7, 16.2], "LDA": [16.8, 16.2]}, "reversed_state's_energy_meV_per_formula_unit": {"r²SCAN+rVV10": 9.5, "r²SCAN": 9.0, "PBEsol": 8.4, "LDA": 9.2}, "r²SCAN+rVV10": {"anions'_mean_travel_against_the_cations_A": 0.959, "effective_charge_of_an_anion_over_that_travel_e": -3.03, "images": {"charge_switched_uC_per_cm2": [0.0, 6.6, 16.7, 31.0, 49.9, 73.7, 102.6, 129.6, 152.6, 171.6, 186.3, 196.8, 203.6], "energy_meV_per_formula_unit": [0.0, 8.7, 35.1, 76.6, 127.0, 175.3, 198.2, 178.4, 134.0, 85.2, 44.0, 17.8, 9.5], "largest_force_left_eV_per_A": 0.04}}, "top": {"r²SCAN+rVV10": {"a_A": 3.274, "c_A": 4.494, "c_over_a": 1.373, "mean_u": 0.501, "least_and_most_buckling_of_a_column_A": [-0.04, 0.05], "volume_per_cation_site_A3": 20.85, "by_element": {"Al": {"coordination": 3.6, "bond_A": 1.865, "bader_charge_e": 2.52}, "Sc": {"coordination": 4.3, "bond_A": 2.051, "bader_charge_e": 1.86}, "Hf": {"coordination": 4.5, "bond_A": 2.038, "bader_charge_e": 2.33}, "N": {"coordination": 3.6, "bond_A": 1.912, "bader_charge_e": -2.29}}, "mean_stress_in_the_plane_GPa": -21.1}, "gap_eV": {"r²SCAN+rVV10": 1.97, "HSE06": 2.74}}}}, "lowest_free_path_found": {"search": "PET-MAD relaxed 10 paths, towards 1 reversed state. The one that was kept, by its r²SCAN+rVV10 top, began as the route by the layered hexagonal structure, taken by single columns. It has 14 high summits in PET-MAD, of which r²SCAN+rVV10 refined 1.", "barrier_meV_per_formula_unit": {"r²SCAN+rVV10": 57.3, "r²SCAN": 56.4, "PBEsol": 52.5, "LDA": 53.4, "HSE06": 54.8}, "r²SCAN+rVV10": {"barrier_eV_per_cell": 2.75, "barrier_over_the_lowest_uniform_one": 0.29, "columns_at_the_top": {"under a fifth of the way": 14, "on their way": 1, "over four fifths of the way": 9}}, "top": {"r²SCAN+rVV10": {"a_A": 3.274, "c_A": 4.906, "c_over_a": 1.499, "mean_u": 0.4818, "least_and_most_buckling_of_a_column_A": [-0.57, 0.57], "volume_per_cation_site_A3": 22.77, "by_element": {"Al": {"coordination": 3.9, "bond_A": 1.89, "bader_charge_e": 2.5}, "Sc": {"coordination": 4.0, "bond_A": 2.084, "bader_charge_e": 1.89}, "Hf": {"coordination": 4.5, "bond_A": 2.087, "bader_charge_e": 2.37}, "N": {"coordination": 3.7, "bond_A": 1.932, "bader_charge_e": -2.29}}, "mean_stress_in_the_plane_GPa": -3.0}, "gap_eV": {"r²SCAN+rVV10": 2.83, "HSE06": 3.7}}}, "changes": {"from": "Al0.75Sc0.25N with Hf on 6.25% of the cation sites and compensating vacancies on 2.08% of the cation sites, stress-free", "the barrier to uniform reversal by the layered hexagonal structure, in meV per formula unit": {"r²SCAN+rVV10": 113.8, "r²SCAN": 114.5, "PBEsol": 101.9, "LDA": 102.5, "HSE06": 115.6, "methods_agree_on_the_sign": "yes"}, "the barrier on the lowest free path found, in meV per formula unit": {"r²SCAN+rVV10": 4.4, "r²SCAN": 3.5, "PBEsol": 6.2, "LDA": 7.5, "HSE06": 4.7, "methods_agree_on_the_sign": "yes"}, "the polarisation that reverses by the layered hexagonal structure, in μC/cm²": {"r²SCAN+rVV10": 0.1, "r²SCAN": -0.1, "PBEsol": 0.1, "LDA": 0.1, "methods_agree_on_the_sign": "too close to tell"}}, "r²SCAN+rVV10_structure_at_the_top_by_the_layered_hexagonal_structure": {"cell_A": [[9.821, 0.0, 0.0], [0.0, 11.34, 0.0], [0.0, 0.0, 8.989]], "fractional_positions": {"Al": "0.9977 0.0055 0.9768; 0.1558 0.2551 0.9750; 0.0016 0.1626 0.2296; 0.1697 0.4086 0.2266; 0.9971 0.0002 0.4742; 0.1581 0.2504 0.4732; 0.9964 0.1626 0.7210; 0.1636 0.4174 0.7200; 0.0020 0.4947 0.9795; 0.1629 0.9250 0.2265; 0.0021 0.4974 0.4701; 0.1625 0.7534 0.4813; 0.9959 0.6685 0.7223; 0.1598 0.9199 0.7235; 0.3296 0.1716 0.2254; 0.5023 0.4092 0.2428; 0.5041 0.2434 0.4709; 0.3296 0.4960 0.9730; 0.5023 0.7505 0.9706; 0.5000 0.9217 0.2280; 0.5018 0.7581 0.4853; 0.5023 0.9186 0.7245; 0.8395 0.2443 0.9842; 0.6659 0.1601 0.2289; 0.6707 0.9971 0.4752; 0.8345 0.2378 0.4690; 0.6705 0.1569 0.7217; 0.8327 0.7536 0.9634; 0.8348 0.9229 0.2316; 0.8341 0.7570 0.4902; 0.6717 0.6750 0.7063; 0.8381 0.9195 0.7208", "Sc": "0.1604 0.7520 0.9667; 0.3289 0.0036 0.9760; 0.5034 0.2529 0.9762; 0.3303 0.9996 0.4741; 0.3263 0.1743 0.7220; 0.5152 0.4184 0.6919; 0.3366 0.6668 0.2227; 0.3327 0.4965 0.4686; 0.3346 0.6680 0.7235; 0.6730 0.9933 0.9766; 0.8285 0.4075 0.2457; 0.6633 0.6645 0.2641", "Hf": "0.9957 0.6696 0.2292; 0.8391 0.4119 0.7076; 0.6698 0.5082 0.9778", "N": "0.9989 0.0015 0.2280; 0.1623 0.2470 0.2265; 0.0012 0.1610 0.4734; 0.1558 0.4106 0.4721; 0.9999 0.0021 0.7241; 0.1436 0.2585 0.7235; 0.0002 0.1663 0.9785; 0.1645 0.4180 0.9762; 0.0108 0.4927 0.2272; 0.1641 0.7642 0.2254; 0.9988 0.6652 0.4754; 0.1512 0.9124 0.4741; 0.0108 0.5093 0.7237; 0.1513 0.7573 0.7256; 0.9829 0.6564 0.9779; 0.1531 0.9240 0.9770; 0.3315 0.0054 0.2272; 0.5012 0.2428 0.2272; 0.3283 0.1789 0.4749; 0.5042 0.4035 0.4672; 0.3303 0.9912 0.7240; 0.5152 0.2414 0.7220; 0.3178 0.1798 0.9748; 0.4925 0.4253 0.9762; 0.3342 0.4852 0.2231; 0.4998 0.7635 0.2301; 0.3315 0.6819 0.4775; 0.5100 0.9186 0.4779; 0.3269 0.4910 0.7216; 0.5107 0.7575 0.7261; 0.3418 0.6610 0.9739; 0.4962 0.9085 0.9761; 0.6672 0.9976 0.2295; 0.8331 0.2310 0.2322; 0.6677 0.1596 0.4721; 0.8522 0.4012 0.4788; 0.6700 0.9949 0.7237; 0.8315 0.2328 0.7216; 0.6809 0.1676 0.9798; 0.8474 0.4053 0.9741; 0.6573 0.4933 0.2081; 0.8302 0.7644 0.2318; 0.6684 0.6845 0.4891; 0.8360 0.9201 0.4796; 0.6813 0.5165 0.7410; 0.8387 0.7553 0.7218; 0.6688 0.6846 0.9695; 0.8509 0.9109 0.9742"}}, "run_times": ["one route's r²SCAN+rVV10 relaxations and elastic bands in our DFT code, with starts and steps from PET-MAD (95 atoms): 912 s on 8 vCPUs (AMD EPYC 9755).", "a search for paths with PET-MAD, and its r²SCAN+rVV10 saddles in our DFT code, 2 runs (95 atoms): 1,850 to 5,067 s each on 16 vCPUs (Intel Xeon 6975P-C).", "r²SCAN+rVV10 single points in our DFT code, with a search for lower electronic states and Bader charges (95 atoms): 530 s on 8 vCPUs (AMD EPYC 9755).", "the phases, bands and saddle relaxed again in r²SCAN, in our DFT code, with steps from PET-MAD (95 atoms): 483 s on 8 vCPUs (AMD EPYC 9755).", "r²SCAN single points in our DFT code, with a search for lower electronic states (95 atoms): 210 s on 8 vCPUs (AMD EPYC 9755).", "the phases, bands and saddle relaxed again in PBEsol, in our DFT code, with steps from PET-MAD (95 atoms): 411 s on 8 vCPUs (AMD EPYC 9755).", "PBEsol single points in our DFT code, with a search for lower electronic states (95 atoms): 53 s on 8 vCPUs (AMD EPYC 9755).", "the phases, bands and saddle relaxed again in LDA, in our DFT code, with steps from PET-MAD (95 atoms): 370 s on 8 vCPUs (AMD EPYC 9755).", "LDA single points in our DFT code, with a search for lower electronic states (95 atoms): 58 s on 8 vCPUs (AMD EPYC 9755).", "HSE06 single points in our DFT code, with a search for lower electronic states (95 atoms): 29 s on one H100.", "r²SCAN+rVV10 single points in our DFT code, with a search for lower electronic states and Berry phases (95 atoms): 451 s on 8 vCPUs (AMD EPYC 9755).", "r²SCAN single points in our DFT code, with a search for lower electronic states and Berry phases (95 atoms): 533 s on 8 vCPUs (AMD EPYC 9755).", "PBEsol single points in our DFT code, with a search for lower electronic states and Berry phases (95 atoms): 133 s on 8 vCPUs (AMD EPYC 9755).", "LDA single points in our DFT code, with a search for lower electronic states and Berry phases (95 atoms): 95 s on 8 vCPUs (AMD EPYC 9755)."]}